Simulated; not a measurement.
{"formula": "VNiRhIr", "space_group": "Pmmm", "property": "magnetic ground state among collinear orders", "method": {"name": "r²SCAN", "program": "dft", "known_error": "On metals of V to Ni other than oxides and halides in our tests, it told rightly whether a magnet has a net moment or is an antiferromagnet in 82 of 96, made strong magnets' net moments 14% too large on average, and gave moments to 13 of 22 that have no magnetic order. Its competing phases and elements may have used any of our builds. Put on one zero, their energies agreed within 0.13 meV per atom in nine of ten, but about one magnetic run in fifty ended in another state."}, "notes": ["The moments are spins alone, and a site's is that within a sphere whose radius is about 0.4 of its atom's shortest bond.", "The values with spin–orbit coupling rest on a further run, with no atom moved and the spins started along c. All the others leave it out.", "Moments that are too large can reverse the polarisation's sign, as they do in iron.", "In our tests r²SCAN made most magnetic metals' net moments too large, a few by over half. A weak moment can be several times too large, and even a large one may not be real."], "caution": "Some of these results are doubtful; see the notes after them.", "structure": {"cell": {"a": 3.557, "b": 3.787, "c": 3.808}, "sites": [["V", "1a", 0, 0, 0], ["Ni", "1g", 0, 0.5, 0.5], ["Rh", "1d", 0.5, 0, 0.5], ["Ir", "1f", 0.5, 0.5, 0]], "relaxed_in": "r²SCAN", "starting_structure": "a calculated one from the Alexandria database"}, "values": {"magnetic_order": "ferrimagnetic", "kind_of_order_is_decided_in_this_method": true, "net_moment_μB_per_formula_unit": 0.63, "magnetisation_T": 0.14, "site_moments_μB": {"V": -0.38, "Ni": 0.53, "Rh": 0.32, "Ir": 0.25}, "spin_polarisation_at_fermi_level_percent": -17, "with_spin_orbit": {"sizes_of_spin_moments_μB": {"V": 0.35, "Ni": 0.5, "Rh": 0.3, "Ir": 0.23}, "net_spin_moment_μB_per_formula_unit": 0.59}, "without_it_on_the_same_k_points": {"sizes_of_spin_moments_μB": {"V": 0.37, "Ni": 0.53, "Rh": 0.31, "Ir": 0.24}, "net_spin_moment_μB_per_formula_unit": 0.62}, "list_of_orders": [{"order": "the ground state's order (spins opposed in all of the Ir–V pairs at 2.60 Å)", "energy_meV_per_magnetic_atom": 0}, {"order": "no moments", "energy_meV_per_magnetic_atom": 9.6}]}, "ground_state": {"method": "r²SCAN", "program": "dft", "energy_above_hull_meV_per_atom": 19}, "notes_on_the_results": {"notes": ["By their coarse meshes of k-points, the list's energies can be several meV off.", "The polarisation is averaged over about 0.1 eV, and is negative since it favours the minority spin.", "Spins are opposed in all of the Rh–V pairs at 2.61 Å and in all of the Ni–V pairs at 2.69 Å. DFT often gives a metal weak moments that the real one lacks, so this one's may not be real.", "This is the lowest state found from 25 collinear starts. The list's distances and energies, per V or Ni or Rh atom, are from rougher runs with fewer k-points, on the structure relaxed from parallel spins. Some spins of a parallel start turned over by themselves, so there is no relaxed parallel state to compare with."]}}